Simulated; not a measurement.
{"formula": "GdRu2SiC", "space_group": "Cmcm", "property": "Mössbauer parameters", "of": {"nucleus": "155Gd"}, "method": {"name": "r²SCAN", "program": "dft", "known_error": "In our tests its isomer shifts missed 17 measured ones by 0.02 mm/s on average, of a range of 0.7."}, "notes": ["The parameters are for atoms at rest. Velocities are for the γ ray of 86.5 keV. The coupling is eQVzz, for the ground level's tabulated quadrupole moment Q of +1270 mb (Stone, IAEA, INDC(NDS)-0833, 2021).", "The isomer shift is against a source in SmPd₃, from the density at the nucleus by a straight line that is fitted to the measured shifts of 17 sites. Thirteen of those sites are in closely related silicides, and none is in an oxide. In our tests on three metals, Vzz was 0.4 to 1.6 times the measured one.", "Spin–orbit coupling is left out, which can move the gradients at and beside Gd. In our tests it moved some heavy elements' by next to nothing, and Bi's in Bi₂Se₃ by over half.", "The gradients are those of the magnetic state, whose order, uneven filling of the orbitals or slight distortion can give a site a gradient or an asymmetry that the structure's symmetry forbids.", "The remaining notes are on the crystal's structure and ground state.", "r²SCAN can choose the wrong magnetic order in a metal."], "values": {"sites": {"Gd": {"isomer_shift_mm_per_s": 0.55, "quadrupole_coupling_mm_per_s": -1.25, "Vzz_1e21_V_per_m2": -2.85, "asymmetry": 0.22, "Vzz_axis": "along a"}}}, "structure": {"cell": {"a": 3.835, "b": 11.052, "c": 7.133}, "sites": [["Gd", "4c", 0, 0.4509, 0.25], ["Ru", "8f", 0, 0.1642, 0.0574], ["Si", "4c", 0, 0.7297, 0.25], ["C", "4a", 0, 0, 0]], "relaxed_in": "r²SCAN", "starting_structure": "a measured one from the Crystallography Open Database"}, "ground_state": {"method": "r²SCAN", "program": "dft", "energy_above_hull_meV_per_atom": 0, "magnetic_order": "antiferromagnetic"}, "notes_on_the_results": {"notes": ["No hyperfine field is given, since in our tests at Eu and Gd its contact part was 3 to 8 times the whole measured field."]}, "run_times": {"this_property": ["r²SCAN single point with electric field gradients, 2 runs (20 atoms, spin-polarised): 2.1 min (336 k-points) and 3.7 min (630 k-points) on 16 vCPUs (AMD EPYC)."]}}